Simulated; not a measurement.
{"formula": "TlBa6Te2I3", "space_group": "C2/m", "property": "plasma frequency and Fermi velocity", "method": {"name": "r²SCAN+rVV10", "program": "The DFT code and BoltzTraP2 26.3.1", "known_error": "In our tests on 28 metals, its plasma frequencies missed the measured ones by 13% in the median and were mostly too high, most of all in the magnets Fe and FeSn, at 1.7 and 2.6 times the measured."}, "notes": ["BoltzTraP2 interpolated the bands from 2227 irreducible k-points. The sums over the Fermi surface are at 300 K, without spin–orbit coupling. The plasma frequency is Drude's, unscreened. All electrons are taken to have one mean free path λ, which isn't calculated. Correlations that make electrons heavier are left out."], "structure": {"cell": {"a": 8.721, "b": 15.084, "c": 8.578, "beta": 109.67}, "sites": [["Tl", "2a", 0, 0, 0], ["Ba", "4i", 0.247, 0, 0.7693], ["Ba", "8j", 0.2367, 0.162, 0.2257], ["Te", "4g", 0, 0.3345, 0], ["I", "2d", 0, 0.5, 0.5], ["I", "4h", 0, 0.175, 0.5]], "relaxed_in": "r²SCAN+rVV10", "starting_structure": "a calculated one from the Alexandria database"}, "values": {"plasma_frequency_eV": 0.77, "rms_fermi_velocity_1e5_m_per_s": 1.8, "resistivity_times_mean_free_path_1e-16_ohm_m2": 183, "lowest_plasma_frequency_eV": 0.7, "highest_plasma_frequency_eV": 0.81, "resistivity_times_mean_free_path_along_best_axis_1e-16_ohm_m2": 159, "resistivity_times_mean_free_path_along_worst_axis_1e-16_ohm_m2": 227}, "ground_state": {"method": "r²SCAN+rVV10", "program": "dft", "energy_above_hull_meV_per_atom": 16, "magnetic_order": "none"}, "notes_on_the_results": {"notes": ["The plasma frequency is 0.81 eV at 9° from the normal to the bc plane, 0.78 at 9° from c and 0.70 along b, with a root mean square of 0.77. On their own k-mesh, these sums have 0.31 states per eV and atom at the Fermi level.", "The resistivity times λ is 159 × 10⁻¹⁶ Ω m² at 14° from the normal to the bc plane, 177 at 14° from c and 227 along b, with a harmonic mean of 183.", "The remaining notes are on the crystal's structure and ground state.", "Spin–orbit coupling takes the ground state's density of states at the Fermi level from 0.36 to 0.27 per eV per atom."]}, "run_times": {"this_property": ["r²SCAN+rVV10 single point with band energies, 9 runs (12 atoms, 100 k-points): from 32 s (bands at 46 k-points) to 4.6 min (bands at 2,227 k-points) on 16 vCPUs (Intel Xeon), summing to 13 min.", "BoltzTraP2, band interpolation and Boltzmann transport, 5 runs (12 atoms, 6 bands): from 2 s (46 irreducible k-points) to 20 s (2,227 irreducible k-points) on 4 vCPUs (AMD EPYC), summing to 30 s.", "Together these used 3.5 vCPU-hours."]}}